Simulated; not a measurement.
{"formula": "YCo4Zn", "space_group": "F-43m", "property": "magnetocrystalline anisotropy and orbital moments", "method": {"name": "r²SCAN with spin–orbit coupling, by second variation with a local stand-in for r²SCAN's exchange–correlation kernel in the spins' response", "program": "dft", "known_error": "We haven't tested its orbital moments against measurements."}, "notes": ["Orbital moments are means over a site's atoms, within atomic spheres, in second variation, and positive where parallel to the atom's spin.", "The finest k-mesh has 512 points, with 58 empty bands and a smearing of 0.1 eV.", "The remaining notes are on the crystal's structure and ground state.", "r²SCAN puts the magnetic metals Cr, Fe and Co too low in energy beside many of their compounds, so one that has been made can seem unstable, most of all where that element is among its competing phases.", "r²SCAN can give a metal moments that are too large, or that the real one lacks, and can choose the wrong order."], "structure": {"cell": {"a": 6.925}, "sites": [["Y", "4a", 0, 0, 0], ["Co", "16e", 0.6249, 0.6249, 0.6249], ["Zn", "4c", 0.25, 0.25, 0.25]], "relaxed_in": "r²SCAN", "starting_structure": "a calculated one from the Alexandria database"}, "values": {"anisotropy_constant_MJ_per_m3": null, "spin_magnetisation_T": 0.83, "orbital_moments_μB": {"spins along a": {"Y": -0.009, "Co": 0.088}}}, "ground_state": {"method": "r²SCAN", "program": "dft", "energy_above_hull_meV_per_atom": 102, "magnetic_order": "ferromagnetic"}, "notes_on_the_results": {"notes": ["Spin–orbit coupling is added to the collinear state by second variation. In r²SCAN the spin moments within atomic spheres are Y −0.25, Co 1.76, Zn −0.07 μB.", "The crystal and its order are cubic, so to second order in the coupling no direction is favoured. The fourth-order constant that is left isn't calculated. In a metal it is usually some hundredths of a MJ/m³, but can be much more where an atom has a large orbital moment."]}, "run_times": {"this_property": ["r²SCAN single point with force-theorem magnetic anisotropy (6 atoms, 8×8×8 k-mesh, spin-polarised): 55 s on 4 vCPUs (Intel Xeon)."]}}